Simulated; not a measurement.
{"material": "amorphous SiO₂/largely crystalline HfO₂ with an oxide layer of 50% Be and 50% V, at 10.9×10¹⁴ cations/cm²", "family": "thinner and thicker dipole layers between amorphous silica and largely crystalline hafnia", "design": {"dopant": "V", "codopant": "Be", "share": 50, "cations": 12}, "added_cations_1e14_per_cm2": {"Be": 5.44, "V": 5.44}, "method": "Learned potentials made this structure. NEP89 quenched the two films, and PET-MAD relaxed them, and then, with every mass set to 25 u, melted the middle of the stack at 5000 K, held it at 3200 K for 4.5 ps, cooled it to 1400 K in 9 ps and then to 100 K, and relaxed it. r²SCAN at 500 eV (PAW, Γ point, dipole correction) then relaxed it for up to 12 steps, towards 0.12 eV/Å. Atoms tagged 0 stayed where the potentials put them, and those tagged 2 moved as one body. The undoped stacks' and crystalline oxides' values were calculated beforehand in the DFT code, with the same PAW files. A threshold shift is the vacuum step of a blank, which is the same stack with a layer of HfO₂, less this stack's. The blank's layer has as many cations as this one. What HSE06 adds to the blank is taken from a blank with eight. No cell was tested for whether bonds still join the silica to the hafnia.", "check_against_measurements": "At this dose the method failed its check. With La, Al and Y, mean shifts from the blank were 0.37 V off, where predicting no shift gives 0.29, though the three came out in the measured order. From the stack with no layer, which wasn't the check's zero, they were 0.20 V off. The measured values were interpolated or scaled from other doses, and the other elements and quantities are unchecked at this one. No measured shift was compared for Be. No measured shift was compared for V.", "limits": "There is no silicon channel, gate metal or fixed charge, and the layer was put at the interface by hand. The potentials have no explicit long-range electrostatics. PET-MAD's energies favour large dipoles more than r²SCAN's do, so it probably exaggerates differences between layers. The slab's free faces can set its gap. The melt's height is fixed by an assumed volume for each oxide, which the added thickness mostly repeats.", "note": "This is one small glass. Its step scatters from glass to glass by 0.6 to 1.2 V, depending on the layer, so only the mean of many is a prediction. A state's shares are as the DFT code divides it among the atoms, and another division would give other shares.", "zero_of_the_shifts": "The blank only adds HfO₂ to HfO₂, which should shift nothing, yet its vacuum step lies 0.41 ± 0.05 V from that of the stack with no layer, for an unknown cause. So the zero of these shifts is unsure by about that much, and those from the blank were mostly more negative than the measured ones. This layer's mean shift is negative from the blank and positive from the stack with no layer, so the calculation doesn't show which way it moves a threshold.", "threshold_shift_of_all_cells_V": {"mean": -0.042, "standard_error": 0.078, "cells": 124, "mean_from_the_stack_with_no_layer": 0.357}, "r2SCAN": {"vacuum_step_hafnia_less_silica_eV": -0.312, "slab_gap_eV": 2.314, "highest_filled_state_shares": {"O": 0.95, "Si": 0.0, "Hf": 0.05, "V": 0.0, "Be": 0.0}, "lowest_empty_state_shares": {"O": 0.26, "Si": 0.02, "Hf": 0.0, "V": 0.71, "Be": 0.0}, "threshold_shift_V": -1.492, "largest_force_left_eV_per_angstrom": 0.059, "dopants": {"Be": {"effective_coordination_number": 3.21, "oxygen_bond_angstrom": 1.567, "share_of_its_oxygens_on_Si": 0.22, "share_of_its_oxygens_on_Hf": 0.5}, "V": {"effective_coordination_number": 3.71, "oxygen_bond_angstrom": 1.702, "share_of_its_oxygens_on_Si": 0.26, "share_of_its_oxygens_on_Hf": 0.43}}, "Si_O_Si_bridges": 43, "oxygens_on_one_Si": 10, "O_O_bonds": 0}, "structure_from_the_learned_potentials": {"cell_angstrom": [10.5, 10.5, 30.0], "elements": "O O Si O O O O O O Si Si O Si Si Si O O O Si O O O Si O O O Si Si O O Si O O O Si O Si O O Si O O O O O Si O Si O Si Si O O Si Si Si O O O O O Si O O O O Si Si O O O O Hf Hf O Hf O O Hf O Hf O O Hf Hf O Hf O Hf O O O O O O Hf O O O O O Hf O Hf O O Hf Hf O O Hf O O O O O O O O O Hf O O O O Hf O O Hf Hf Hf O O Hf O Hf Hf O O O O O Hf O O O V O V Be Be O O O O Be O O Be O Be O V O O Be O V O O V O O O O O V", "tags": "100001000111110101000100000111101001000111011101100111001001000100101010111212121111222121222211111122111121212122212122121122121111222222221122111111111111111111111111111111111", "positions_angstrom": [[3.307, 3.404, 11.874], [2.27, 1.735, 8.406], [4.449, 5.534, 6.208], [8.019, 7.15, 5.216], [8.524, 3.012, 6.44], [10.032, 5.417, 10.35], [5.318, 6.712, 5.468], [0.569, 9.319, 8.656], [6.514, 10.289, 7.706], [3.146, 0.825, 9.445], [0.515, 8.308, 11.904], [5.729, 8.876, 9.729], [1.778, 4.073, 11.543], [2.752, 10.447, 12.118], [6.81, 8.898, 8.524], [6.876, 7.93, 17.803], [5.598, 1.404, 5.843], [8.327, 9.018, 9.146], [6.651, 0.181, 6.108], [6.735, 7.722, 7.414], [9.37, 0.597, 7.86], [5.88, 0.184, 14.318], [8.494, 4.187, 7.553], [1.124, 5.967, 8.331], [9.398, 8.479, 6.907], [2.342, 7.92, 7.185], [1.857, 1.486, 6.818], [9.762, 3.805, 10.209], [4.728, 0.935, 9.9], [0.228, 7.155, 13.006], [7.524, 3.325, 12.413], [7.057, 4.287, 8.253], [2.758, 6.77, 13.165], [2.818, 5.676, 6.114], [5.484, 4.293, 8.598], [5.002, 5.466, 12.666], [4.62, 2.615, 6.341], [8.17, 0.663, 5.671], [8.886, 5.684, 7.137], [5.382, 10.149, 10.71], [1.642, 9.346, 12.419], [5.046, 4.52, 10.12], [1.88, 10.378, 6.586], [4.231, 9.783, 11.832], [0.653, 3.14, 10.822], [0.937, 6.121, 9.91], [4.791, 5.529, 7.804], [1.375, 6.144, 13.588], [8.288, 10.069, 13.797], [1.972, 9.331, 7.82], [1.638, 6.504, 6.865], [8.49, 3.294, 11.074], [2.769, 1.079, 13.325], [4.849, 4.211, 11.679], [9.27, 1.555, 6.536], [6.573, 7.714, 5.794], [1.005, 7.597, 10.525], [0.367, 1.914, 6.259], [4.869, 4.063, 5.609], [7.791, 2.043, 13.36], [4.868, 2.918, 7.942], [9.285, 6.987, 6.254], [3.149, 9.836, 8.812], [5.935, 3.075, 12.023], [9.59, 3.572, 8.581], [6.321, 9.27, 5.321], [7.394, 0.824, 14.352], [9.541, 9.507, 8.163], [2.318, 0.826, 10.83], [3.066, 2.214, 6.021], [2.175, 5.269, 10.545], [0.346, 6.641, 5.863], [4.824, 4.126, 20.71], [8.413, 4.341, 20.688], [10.231, 0.284, 21.076], [3.154, 0.676, 23.247], [6.791, 8.378, 20.635], [8.404, 9.767, 22.768], [4.91, 9.495, 20.612], [6.653, 7.362, 24.781], [6.59, 5.744, 14.538], [1.193, 4.626, 12.939], [10.209, 5.595, 21.156], [6.427, 1.59, 19.353], [10.154, 5.923, 23.258], [3.15, 4.549, 24.732], [8.407, 3.258, 24.354], [2.726, 6.743, 17.343], [4.905, 8.51, 24.352], [7.524, 2.926, 18.159], [1.405, 7.039, 22.966], [4.902, 1.794, 22.961], [4.904, 7.041, 22.963], [3.152, 9.8, 24.715], [7.762, 1.401, 15.834], [8.548, 9.602, 20.686], [7.639, 7.053, 15.359], [9.334, 8.652, 18.827], [7.536, 4.237, 15.761], [8.171, 0.356, 18.949], [10.152, 7.361, 24.781], [3.154, 5.922, 23.258], [3.105, 0.406, 20.861], [1.286, 3.978, 20.656], [4.615, 2.37, 19.547], [9.962, 3.181, 20.393], [6.653, 5.926, 23.255], [1.163, 2.192, 17.349], [10.158, 2.109, 24.775], [4.875, 2.812, 16.799], [8.404, 8.513, 24.353], [5.167, 9.104, 16.423], [8.409, 4.518, 22.775], [1.408, 1.793, 22.956], [1.399, 9.765, 22.768], [5.459, 10.344, 18.819], [6.656, 9.805, 24.724], [6.754, 3.152, 20.681], [4.909, 9.766, 22.769], [10.159, 4.551, 24.732], [1.384, 9.484, 20.752], [3.154, 2.106, 24.781], [8.381, 5.864, 19.279], [1.844, 2.345, 19.197], [4.899, 4.515, 22.776], [4.903, 3.258, 24.356], [6.583, 5.634, 21.174], [6.654, 4.552, 24.726], [3.124, 6.853, 19.529], [6.494, 6.758, 19.41], [10.292, 6.83, 19.502], [3.207, 5.65, 21.148], [8.402, 7.042, 22.964], [10.156, 0.674, 23.248], [6.654, 2.112, 24.777], [1.404, 8.509, 24.353], [6.654, 0.676, 23.249], [3.156, 7.359, 24.784], [10.153, 9.803, 24.723], [8.405, 1.793, 22.961], [2.242, 4.043, 16.835], [4.744, 8.039, 19.063], [1.407, 3.258, 24.354], [1.404, 4.514, 22.773], [6.638, 0.436, 21.1], [3.318, 9.608, 14.681], [4.934, 9.208, 14.813], [2.19, 1.304, 16.001], [8.185, 2.968, 16.601], [5.596, 8.945, 17.959], [3.302, 2.515, 13.259], [6.828, 10.467, 11.399], [1.447, 5.406, 19.207], [3.73, 3.28, 14.429], [1.448, 8.088, 19.274], [2.688, 0.532, 14.857], [3.054, 3.121, 21.2], [7.407, 7.945, 12.346], [7.684, 8.018, 16.495], [7.655, 4.733, 13.147], [3.154, 1.924, 20.128], [4.97, 5.258, 15.703], [9.181, 10.003, 17.785], [9.903, 3.076, 16.765], [1.23, 5.944, 15.176], [4.219, 6.699, 13.216], [9.695, 9.2, 11.594], [1.468, 5.776, 16.9], [5.196, 7.606, 14.065], [0.115, 0.387, 17.614], [3.983, 3.874, 16.018], [3.198, 8.374, 21.003], [10.495, 6.403, 17.432], [4.868, 5.474, 19.172], [10.111, 8.254, 21.056], [8.524, 9.375, 16.389], [8.043, 9.38, 12.197]]}, "structure_after_r2SCAN": {"cell_angstrom": [10.5, 10.5, 30.0], "elements": "O O Si O O O O O O Si Si O Si Si Si O O O Si O O O Si O O O Si Si O O Si O O O Si O Si O O Si O O O O O Si O Si O Si Si O O Si Si Si O O O O O Si O O O O Si Si O O O O Hf Hf O Hf O O Hf O Hf O O Hf Hf O Hf O Hf O O O O O O Hf O O O O O Hf O Hf O O Hf Hf O O Hf O O O O O O O O O Hf O O O O Hf O O Hf Hf Hf O O Hf O Hf Hf O O O O O Hf O O O V O V Be Be O O O O Be O O Be O Be O V O O Be O V O O V O O O O O V", "tags": "100001000111110101000100000111101001000111011101100111001001000100101010111212121111222121222211111122111121212122212122121122121111222222221122111111111111111111111111111111111", "positions_angstrom": [[3.388, 3.307, 11.867], [2.27, 1.735, 8.406], [4.449, 5.534, 6.208], [8.019, 7.15, 5.216], [8.524, 3.012, 6.44], [10.109, 5.378, 10.376], [5.318, 6.712, 5.468], [0.569, 9.319, 8.656], [6.514, 10.289, 7.706], [3.16, 0.818, 9.453], [0.626, 8.21, 11.939], [5.723, 8.853, 9.709], [1.869, 4.004, 11.536], [2.811, 10.392, 12.127], [6.81, 8.898, 8.524], [7.2, 7.608, 17.913], [5.598, 1.404, 5.843], [8.326, 9.022, 9.143], [6.651, 0.181, 6.108], [6.735, 7.722, 7.414], [9.37, 0.597, 7.86], [6.11, -0.026, 14.44], [8.494, 4.187, 7.553], [1.124, 5.967, 8.331], [9.398, 8.479, 6.907], [2.342, 7.92, 7.185], [1.857, 1.486, 6.818], [9.817, 3.771, 10.215], [4.75, 0.91, 9.903], [0.398, 7.072, 13.068], [7.596, 3.182, 12.406], [7.057, 4.287, 8.253], [2.942, 6.72, 13.134], [2.818, 5.676, 6.114], [5.484, 4.293, 8.598], [5.123, 5.332, 12.702], [4.62, 2.615, 6.341], [8.17, 0.663, 5.671], [8.886, 5.684, 7.137], [5.419, 10.123, 10.709], [1.7, 9.303, 12.451], [5.084, 4.487, 10.129], [1.88, 10.378, 6.586], [4.28, 9.736, 11.82], [0.71, 3.098, 10.82], [1.02, 6.067, 9.922], [4.791, 5.529, 7.804], [1.584, 6.079, 13.622], [8.47, 9.919, 13.723], [1.972, 9.331, 7.82], [1.638, 6.504, 6.865], [8.56, 3.223, 11.066], [2.892, 0.97, 13.365], [4.937, 4.118, 11.688], [9.27, 1.555, 6.536], [6.573, 7.714, 5.794], [1.151, 7.528, 10.554], [0.367, 1.914, 6.259], [4.869, 4.063, 5.609], [7.853, 1.866, 13.299], [4.868, 2.918, 7.942], [9.285, 6.987, 6.254], [3.149, 9.836, 8.812], [6.021, 2.964, 11.963], [9.59, 3.572, 8.581], [6.321, 9.27, 5.321], [7.598, 0.657, 14.346], [9.541, 9.507, 8.163], [2.353, 0.795, 10.853], [3.066, 2.214, 6.021], [2.254, 5.17, 10.497], [0.346, 6.641, 5.863], [5.173, 3.756, 20.833], [8.781, 3.991, 20.823], [10.584, -0.102, 21.202], [3.506, 0.266, 23.378], [7.151, 8.008, 20.742], [8.756, 9.358, 22.9], [5.254, 9.124, 20.74], [7.004, 6.953, 24.913], [6.798, 5.547, 14.672], [1.346, 4.577, 12.943], [10.567, 5.22, 21.28], [6.773, 1.227, 19.492], [10.505, 5.514, 23.39], [3.502, 4.14, 24.863], [8.759, 2.849, 24.486], [3.053, 6.462, 17.456], [5.257, 8.101, 24.484], [7.752, 2.536, 18.169], [1.757, 6.63, 23.097], [5.254, 1.384, 23.093], [5.256, 6.632, 23.095], [3.504, 9.39, 24.846], [8.113, 1.239, 15.769], [8.899, 9.227, 20.819], [7.868, 6.884, 15.404], [9.726, 8.328, 18.906], [7.793, 4.064, 15.873], [8.516, 0.016, 19.086], [10.504, 6.952, 24.912], [3.506, 5.513, 23.39], [3.447, 0.036, 20.947], [1.652, 3.63, 20.77], [4.97, 2.02, 19.653], [10.317, 2.834, 20.462], [7.005, 5.516, 23.387], [1.422, 1.939, 17.462], [10.51, 1.699, 24.906], [5.079, 2.53, 16.762], [8.756, 8.104, 24.484], [5.433, 8.812, 16.551], [8.761, 4.108, 22.907], [1.76, 1.384, 23.088], [1.751, 9.356, 22.899], [5.797, 9.986, 18.948], [7.008, 9.396, 24.856], [7.136, 2.787, 20.779], [5.261, 9.357, 22.9], [10.51, 4.142, 24.864], [1.74, 9.116, 20.884], [3.506, 1.696, 24.913], [8.734, 5.514, 19.397], [2.215, 2.046, 19.263], [5.251, 4.106, 22.907], [5.255, 2.849, 24.488], [6.928, 5.262, 21.287], [7.006, 4.143, 24.858], [3.464, 6.488, 19.665], [6.846, 6.398, 19.524], [10.638, 6.469, 19.622], [3.537, 5.252, 21.265], [8.754, 6.633, 23.095], [10.508, 0.265, 23.38], [7.006, 1.702, 24.909], [1.756, 8.1, 24.484], [7.006, 0.267, 23.381], [3.508, 6.95, 24.916], [10.505, 9.394, 24.855], [8.757, 1.384, 23.093], [2.488, 3.818, 16.873], [5.081, 7.678, 19.191], [1.758, 2.848, 24.486], [1.756, 4.104, 22.904], [6.973, 0.054, 21.233], [3.561, 9.482, 14.796], [5.158, 9.014, 14.953], [2.438, 1.157, 16.055], [8.462, 2.75, 16.655], [5.907, 8.598, 18.094], [3.407, 2.413, 13.264], [6.883, 10.383, 11.385], [1.788, 5.081, 19.324], [3.95, 3.138, 14.405], [1.794, 7.734, 19.41], [2.916, 0.395, 14.897], [3.402, 2.735, 21.318], [7.453, 7.852, 12.306], [7.969, 7.782, 16.597], [7.751, 4.55, 13.201], [3.501, 1.572, 20.222], [5.172, 5.038, 15.8], [9.517, 9.696, 17.906], [10.169, 2.862, 16.869], [1.548, 5.837, 15.211], [4.402, 6.577, 13.269], [9.772, 9.017, 11.55], [1.787, 5.552, 16.938], [5.374, 7.434, 14.167], [0.417, 0.133, 17.698], [4.194, 3.63, 16.037], [3.548, 7.986, 21.144], [10.818, 6.096, 17.534], [5.212, 5.118, 19.3], [10.43, 7.867, 21.166], [8.789, 9.152, 16.502], [8.122, 9.266, 12.132]]}, "run_times": ["melt and quench of 2 cells with the learned potential PET-MAD, 64 runs (177 atoms): 2,160 to 5,797 s each on 4 vCPUs (AMD EPYC, Intel Xeon).", "r²SCAN relaxation, 128 runs (177 atoms): 133 to 955 s each on 16 vCPUs (AMD EPYC, Intel Xeon).", "HSE06 single point, 4 runs (177 atoms): 702 to 1,275 s each on 16 vCPUs (AMD EPYC, Intel Xeon)."]}